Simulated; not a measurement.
{"formula": "MgRh5Zn6", "space_group": "Immm", "property": "orbital make-up of the electronic states", "method": {"name": "r²SCAN, with Löwdin's projections of the states", "program": "our DFT code", "known_error": "In our tests on 61 crystals, our DFT code and VASP agreed within 0.05 eV on a centre and 1 point on a share nine times in ten, but another choice of orbitals often changes a share by 10 to 60% of itself, and typically moves a centre by 0.1 eV, or by 0.3 for an early metal's d and 0.7 for a metal's p."}, "notes": ["Our DFT code projects the states on free atoms' orbitals, made orthogonal by Löwdin's method, and our own script averages over energy, so counts and shares are approximate.", "A shell's centre is the mean energy of the middle 80% of its filled states, over all its element's atoms, and its marks are the means around their 10% and 90% points. Its count includes its share of the bonds, so a formally empty shell has one too.", "In our tests against measurement (in arXiv:1505.05245 and arXiv:2007.11150), r²SCAN put the d states of Zn and Cd 1.6 to 3.2 eV too high.", "Energies are from the Fermi level, and states are counted down to −12 eV, or −17 for Zn 3d. A shell may have gaps between its marks, so its centre is a mean and needn't be a level. Weight in a distant band can pull a mark far out, and the centre too.", "Densities of states are of both spins, and are converged to about 5%, except beside narrow peaks and in dips. Those at the Fermi level are averaged over about 0.1 eV, so beside a steep edge they take in its tail.", "The rest of the states lies in shells that aren't named, such as most elements' outer s, or in no orbital, as between the atoms. Most metals' empty p shells aren't projected on, so their neighbours' counts and shares take in part of that weight."], "structure": {"cell": {"a": 4.238, "b": 6.079, "c": 12.7}, "sites": [["Mg", "2a", 0, 0, 0], ["Rh", "2d", 0.5, 0, 0.5], ["Rh", "4i", 0, 0, 0.3322], ["Rh", "4j", 0.5, 0, 0.1535], ["Zn", "4h", 0, 0.2283, 0.5], ["Zn", "8l", 0, 0.2611, 0.1742]], "relaxed_in": "r²SCAN", "starting_structure": "a calculated one from the Alexandria database"}, "values": {"filled_shells": {"Rh 4d": {"electrons_per_atom": 8.8, "centre_eV": -2.07, "lower_mark_eV": -4.7, "upper_mark_eV": -0.7}, "Zn 3d": {"electrons_per_atom": 10.0, "centre_eV": -7.0, "lower_mark_eV": -7.4, "upper_mark_eV": -6.3}}, "states_at_the_fermi_level_per_eV_per_atom": 0.28, "mean_states_per_eV_per_atom_in_ranges_from_the_fermi_level": {"−1.5 to 0 eV": 1.06, "−0.3 to 0 eV": 0.35, "0 to 0.3 eV": 0.21, "0 to 1.5 eV": 0.28}, "shares_at_the_fermi_level_percent": {"Rh 4d": 65, "Zn 3d": 2, "the rest": 33}, "states_at_the_fermi_level_per_eV_per_atom_of_its_element": {"Rh 4d": 0.44, "Zn 3d": 0.012}}, "ground_state": {"method": "r²SCAN", "program": "our DFT code", "energy_above_hull_meV_per_atom": 0, "magnetic_order": "none"}, "notes_on_the_results": {"notes": ["Within 1.5 eV of the Fermi level the density of states, per eV and atom and averaged over about 0.1 eV, is highest (1.60) at −0.80 eV. Within 1.5 eV of the Fermi level it is lowest (0.16) at +0.40 eV."]}, "run_times": {"this_property": ["Our DFT code, r²SCAN single point with density of states (12 atoms, 9×9×9 k-mesh, 16×16×16 k-mesh for the density of states): 59 s on 16 vCPUs (AMD EPYC)."]}}